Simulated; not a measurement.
{"formula": "PbBr2", "space_group": "Pnma", "property": "relaxed structure and ground state", "method": {"name": "r²SCAN+rVV10", "program": "dft", "spin_orbit_shift_from": {"band gap": "r²SCAN+rVV10+SOC", "formation energy": "r²SCAN+rVV10+SOC"}, "in_general": "The crystal is relaxed with density functional theory in a plane-wave PAW code, using r²SCAN+rVV10, with spin. That is r²SCAN, a meta-GGA functional, with the nonlocal rVV10 term for dispersion forces. DFT starts from a learned potential's guess (PET-MAD or PET-OMat) where that lies near the starting structure, and from the starting structure too where the guess goes far. A few collinear magnetic orders are tried wherever a moment survives, and the relaxation keeps the starting symmetry unless such an order lowers it. All this is at 0 K, for perfectly ordered crystals, without zero-point energy, spin–orbit coupling or a Hubbard U."}, "structure": {"cell": {"a": 8.004, "b": 4.725, "c": 9.581}, "sites": [["Pb", "4c", 0.2344, 0.25, 0.0895], ["Br", "4c", 0.0172, 0.25, 0.8384], ["Br", "4c", 0.1419, 0.25, 0.4206]], "relaxed_in": "r²SCAN+rVV10", "starting_structure": "a measured one from the Crystallography Open Database", "before_relaxation": {"space_group": "Pnma", "cell": {"a": 8.068, "b": 4.767, "c": 9.466}, "sites": [["Pb", "4c", 0.235, 0.25, 0.087], ["Br", "4c", 0.02, 0.25, 0.83], ["Br", "4c", 0.14, 0.25, 0.43]]}}, "values": {"volume_Å3_per_atom": 30.2, "density_g_per_cm3": 6.73, "formation_energy_eV_per_atom": -1.055, "cohesive_energy_eV_per_atom": 3.08, "band_gap_eV": 3.54, "least_direct_gap_eV": 3.66, "formation_energy_with_spin_orbit_eV_per_atom": -0.957, "band_gap_with_spin_orbit_eV": 2.89, "magnetic_order": "none"}, "measured": ["Measured at an unlisted temperature: a = 8.068 Å, b = 4.767 Å and c = 9.466 Å (Wyckoff, Crystal Structures, volume 1, 1963; COD 9009196). The relaxed volume is 0.5% smaller. In the measured cell, the relaxed fractional coordinates put every atom within 0.09 Å of its measured place."], "notes_on_the_results": {"notes": ["Relaxed PbBr₂: space group Pnma, 12 atoms in the primitive cell, 30.20 Å³ per atom, 6.73 g/cm³", "Neighbours: Pb has 7 Br at 2.97 to 3.26 Å [2 more Br at 3.90 Å]. Br1 has 3 Pb (1 at 2.97 and 2 at 3.18 Å). Br2 has 4 Pb (2 at 3.03 and 2 at 3.26 Å).", "Formation energy: −1.055 eV per atom, from fcc Pb (space group Fm-3m) and solid Br₂ (space group Cmce).", "Magnetism: no moments survive from a start with parallel spins.", "Band gap (r²SCAN+rVV10): 3.54 eV, indirect, from a point near k = (0.39, 0.45, 0.03) to a point near k = (0.37, 0, 0.41). The least direct gap is 3.66 eV, at a point near k = (0.37, 0, 0.37). Here k is in the reciprocal axes of the conventional cell.", "Band gap in r²SCAN+rVV10, with spin–orbit coupling: 2.89 eV, against 3.54 eV without it. With it the least direct gap is 3.01 eV.", "In r²SCAN+rVV10 the coupling raises the formation energy by 0.098 eV per atom, to −0.957."]}, "run_times": {"this_calculation": ["r²SCAN+rVV10 single point, 2 runs (12 atoms): 8 s (24 k-points) and 43 s (45 k-points, spin-polarised) on 4 vCPUs (AMD EPYC).", "r²SCAN+rVV10 relaxation, 2 runs (12 atoms): 17 s (108 k-points, 2 steps) and 63 s (45 k-points, 10 steps) on 16 vCPUs (Intel Xeon).", "r²SCAN+rVV10 single point with band energies, 4 runs (12 atoms, 45 k-points): from 5 s (bands at 30 k-points) to 17 s (bands at 77 k-points) on 16 vCPUs, summing to 52 s.", "r²SCAN+rVV10+SOC single point with band energies, 2 runs (12 atoms, 24 k-points): 53 s (bands at 16 k-points) and 10 min (with a search for the band edges over many further k-points) on 16 vCPUs (Intel Xeon).", "Together these used 3.5 vCPU-hours."]}}